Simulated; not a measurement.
{"formula": "ScAu", "space_group": "Pm-3m", "property": "relaxed structure and ground state", "method": {"name": "BLYP", "program": "dft", "in_general": "The crystal is relaxed with density functional theory in a plane-wave PAW code, using BLYP, a GGA functional, with spin. DFT starts from a learned potential's guess (PET-MAD or PET-OMat) where that lies near the starting structure, and from the starting structure too where the guess goes far. A few collinear magnetic orders are tried wherever a moment survives, and the relaxation keeps the starting symmetry unless such an order lowers it. All this is at 0 K, for perfectly ordered crystals, without zero-point energy, spin–orbit coupling, a Hubbard U or long-range dispersion forces."}, "structure": {"cell": {"a": 3.455}, "sites": [["Sc", "1a", 0, 0, 0], ["Au", "1b", 0.5, 0.5, 0.5]], "relaxed_in": "BLYP", "starting_structure": "a measured one from the Crystallography Open Database", "before_relaxation": {"space_group": "Pm-3m", "cell": {"a": 3.37}, "sites": [["Sc", "1a", 0, 0, 0], ["Au", "1b", 0.5, 0.5, 0.5]]}}, "values": {"volume_Å3_per_atom": 20.63, "density_g_per_cm3": 9.74, "formation_energy_eV_per_atom": -0.892, "band_gap_eV": 0.0, "magnetic_order": "none"}, "measured": ["Measured at an unlisted temperature: a = 3.370 Å (Transactions of the Metallurgical Society of AIME 224, 1082, 1962; COD 1510291). The relaxed volume is 7.8% larger."], "notes_on_the_results": {"notes": ["Relaxed ScAu: space group Pm-3m, 2 atoms in the primitive cell, 20.63 Å³ per atom, 9.74 g/cm³", "Neighbours: Sc has 8 Au at 2.99 Å and 6 Sc at 3.46 Å. Au has 8 Sc at 2.99 Å and 6 Au at 3.46 Å.", "Formation energy: −0.892 eV per atom, from hcp Sc (space group P6_3/mmc) and fcc Au (space group Fm-3m).", "Magnetism: no moments. No lower state came from starting with parallel or opposed spins.", "Band gap (BLYP): none, so it is a metal. The density of states at the Fermi level, averaged over about 0.1 eV, is 0.75 per eV per atom."]}, "run_times": {"this_calculation": ["BLYP single point, 13 runs: from 1 s (2 atoms, 256 k-points, spin-polarised) to 4 s (4 atoms, 686 k-points, spin-polarised, light settings) on 4 vCPUs (AMD EPYC), summing to 28 s.", "BLYP relaxation, 2 runs (2 atoms): 4 s (2,916 k-points, 5 steps) and 5 s (5,324 k-points, 4 steps) on 4 vCPUs (AMD EPYC).", "BLYP single point with band energies (2 atoms, 11×11×11 k-mesh, bands at 190 k-points): 2 s on 4 vCPUs (AMD EPYC).", "Together these used 2.6 vCPU-minutes."]}}